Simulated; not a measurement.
{"formula": "CuSnSbTe3", "space_group": "P2_1/m", "property": "relaxed structure and formation energy", "method": {"name": "r²SCAN+rVV10", "program": "dft"}, "notes": ["A learned potential took the relaxation's first steps, and DFT finished it. No distortion of lower symmetry was looked for, except any that an order of spins or orbitals brings, so the crystal may be unstable against one.", "The values with spin–orbit coupling rest on a further run, with no atom moved. All the others leave it out.", "The hull is built from a list of measured and predicted phases of these elements, in the same method. Most of those were relaxed by a learned potential and then loosely by DFT, which in a few left the potential's cell as it was.", "In our tests the cohesive energies of 22 transition metals missed by 0.4 eV per atom on average, and a compound carries its elements' errors in proportion.", "The states at the Fermi level are averaged over about 0.1 eV.", "A label such as Te1 counts that element's sites, in the structure's order.", "Our list of phases has no other structure of this formula, so none was compared.", "r²SCAN+rVV10 puts Cu's and Ag's filled d levels too high, so such a compound's gap is typically 0.6 to 1.1 eV too narrow, and can close."], "values": {"formation_energy_eV_per_atom": -0.112, "energy_above_hull_meV_per_atom": 57, "cohesive_energy_eV_per_atom": 3.1, "band_gap_eV": 0.0, "states_at_fermi_level_per_eV_per_atom": 0.26, "unenhanced_sommerfeld_coefficient_mJ_per_K2_per_mol_of_atoms": 0.6, "density_g_per_cm3": 6.44, "volume_Å3_per_atom": 29.5, "magnetic_order": "none", "formation_energy_with_spin_orbit_eV_per_atom": -0.103, "band_gap_with_spin_orbit_eV": 0.0, "states_at_fermi_level_with_spin_orbit_per_eV_per_atom": 0.26, "dimensions_of_bonding": 3, "is_polar": false, "nearest_neighbours_Å": {"Cu–Cu": 2.48, "Cu–Te": 2.58, "Sb–Te": 2.95, "Sn–Te": 3.02}, "neighbours": {"Cu": "2 Cu at 2.48 Å, 4 Te (2 at 2.58, 1 at 2.63 and 1 at 3.09 Å) and 1 Sn at 3.55 Å [CuTe₄, with angles of 88, 97, 112 and 123°]", "Sn": "5 Te (1 at 3.02, 2 at 3.10 and 2 at 3.20 Å) and 1 Cu at 3.55 Å [2 more Te at 3.76 Å]", "Sb": "6 Te at 2.95 to 3.21 Å [SbTe₆ octahedron, angles 86 to 94°]", "Te1": "3 Sn (1 at 3.02 and 2 at 3.10 Å), 1 Cu at 3.09 Å and 2 Sb at 3.14 Å", "Te2": "3 Sb (2 at 3.00 and 1 at 3.21 Å) and 2 Sn at 3.20 Å", "Te3": "3 Cu (2 at 2.58 and 1 at 2.63 Å) and 1 Sb at 2.95 Å"}, "shortest_distances_of_other_pairs_Å": {"Cu–Sb": 3.96}, "lowest_mixture_of_other_formulas": [{"formula": "SnSb6Te10", "space_group": "R-3m", "share_of_atoms": 0.472, "formation_energy_eV_per_atom": -0.151, "structure_is_by_analogy": true}, {"formula": "Cu5Sn2Te7", "space_group": "C2", "share_of_atoms": 0.233, "formation_energy_eV_per_atom": -0.16, "structure_is_from": "the Materials Project"}, {"formula": "SnTe", "space_group": "Fm-3m", "share_of_atoms": 0.211, "formation_energy_eV_per_atom": -0.283, "structure_is_from": "the Materials Project"}, {"formula": "Cu", "share_of_atoms": 0.083}], "energy_above_that_mixture_meV_per_atom": 57}, "structure": {"cell": {"a": 8.983, "b": 4.278, "c": 9.496, "beta": 104.01}, "sites": [["Cu", "2e", 0.0713, 0.25, 0.025], ["Sn", "2e", 0.1652, 0.25, 0.6825], ["Sb", "2e", 0.6585, 0.25, 0.6641], ["Te", "2e", 0.0917, 0.25, 0.3549], ["Te", "2e", 0.5693, 0.25, 0.3154], ["Te", "2e", 0.7703, 0.25, 0.9824]], "relaxed_in": "r²SCAN+rVV10", "before_relaxation": {"source": "a calculated one from the Alexandria database", "space_group": "P2_1/m", "cell": {"a": 9.18, "b": 4.302, "c": 9.607, "beta": 103.96}, "sites": [["Cu", "2e", 0.0712, 0.25, 0.0232], ["Sn", "2e", 0.1627, 0.25, 0.6855], ["Sb", "2e", 0.6584, 0.25, 0.6619], ["Te", "2e", 0.0945, 0.25, 0.3577], ["Te", "2e", 0.5695, 0.25, 0.3205], ["Te", "2e", 0.7726, 0.25, 0.9843]]}}, "notes_on_the_results": {"notes": ["Through its 4 Te, Cu shares edges with 2 Cu and 2 Sb, and corners with 2 Cu (Cu–Te–Cu 112°), 3 Sn and 1 Sb. Through its 5 Te, Sn shares edges with 4 Sn and 4 Sb, and corners with 3 Cu and 4 Sb. Through its 6 Te, Sb shares edges with 2 Cu, 4 Sn and 4 Sb, and corners with 1 Cu and 4 Sn.", "The formation energy is relative to fcc Cu, grey Sn, rhombohedral Sb and trigonal Te.", "No lower state came from starting with parallel spins.", "It has no gap, as the valence and conduction bands overlap, by at least 0.59 eV.", "With spin–orbit coupling it has no gap, as the valence and conduction bands overlap by at least 0.60 eV. Without it there is none, as they overlap by at least 0.59 eV. The two overlaps come from different k-points, so a change in them needn't all be the coupling's."], "on_the_method": {"known_error": "On compounds with a large volume per atom in our tests, it missed measured formation enthalpies by 0.06 eV per atom and volumes by 1.7% on average. Its competing phases and elements may have used any of our builds. Put on one zero, their energies agreed within 0.13 meV per atom in nine of ten, but about one magnetic run in fifty ended in another state."}}, "run_times": {"relaxation_and_ground_state": ["The learned potential PET-MAD, first guess at the structure, which DFT may not use (12 atoms): 20 s on 4 vCPUs (AMD EPYC).", "r²SCAN+rVV10 single point (12 atoms, 24 k-points, spin-polarised): 29 s on 4 vCPUs (Intel Xeon).", "r²SCAN+rVV10 single point, 4 runs (12 atoms): from 9 s (90 k-points, light settings) to 22 s (90 k-points, spin-polarised, light settings) on 16 vCPUs (Intel Xeon), summing to 63 s.", "r²SCAN+rVV10 relaxation (12 atoms, 100 k-points, 14 steps): 54 s on 16 vCPUs (Intel Xeon).", "r²SCAN+rVV10 single point with band energies, 3 runs (12 atoms, 144 k-points): from 21 s (bands at 40 k-points) to 43 s (bands at 210 k-points) on 16 vCPUs (Intel Xeon), summing to 96 s.", "r²SCAN+rVV10 single point with density of states (12 atoms, 48 k-points, 384-point k-mesh for the density of states): 21 s on 16 vCPUs (Intel Xeon).", "r²SCAN+rVV10+SOC single point with density of states (12 atoms, 48 k-points, 384-point k-mesh for the density of states): 60 s on 16 vCPUs (Intel Xeon).", "r²SCAN+rVV10+SOC single point with band energies (12 atoms, 48 k-points, bands at 14 k-points): 29 s on 16 vCPUs (Intel Xeon).", "Together these used 89 vCPU-minutes."]}}